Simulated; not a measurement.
{"material": "Hf0.5Zr0.5O2 with Ca on 6.25% of the cation sites and Nb on 12.5% of the cation sites, stress-free", "series": ["Hf0.5Zr0.5O2 with 2 X on cation sites and 4 Nb on cation sites, in a cell of 32 formula units, stress-free: the element X changes", "Hf0.5Zr0.5O2 with n Ca on cation sites and 2n Nb on cation sites, in a cell of 32 formula units, stress-free: the number n changes", "Fluorite oxides with 2 Ca on cation sites and 4 Nb on cation sites, in a cell of 32 formula units, stress-free: the host changes"], "method": "Plane-wave PAW DFT in our DFT code, with static nuclei, in a neutral periodic cell of 32 formula units, Hf13Zr13Nb4Ca2O64. Structures were searched with the learned potential PET-MAD, which also proposed the steps, and relaxed on r²SCAN+rVV10's forces at the k-point (¼, ¼, ¼). Values in r²SCAN, PBEsol and LDA are each relaxed again in that functional, on its own lattice, and HSE06's are single points on the r²SCAN+rVV10 structures. Energies, gaps and charges are taken on four k-points that include Γ, after a search for lower electronic states, which also tries spin in the main method, and in the others if the gap is narrow. A gap is between the last filled and the first empty level there, a defect's included. The smooth cutoff is centred at 570 eV, or 510 eV in HSE06. The cell's edges are free and its angles held. The polar phase's long axis is a, its polar and spacer layers alternate along b, and its polar axis is c. Space groups are those of the pure oxides. The starting state was tested for a plateau by relaxing its atoms further, towards 0.001 eV/Å, and then its cell if they moved, and any fall of over 0.5 meV per formula unit was kept. The reversed states and any minimum on a route weren't tested so. The cations are in one fixed quasi-random arrangement. Coordinations are Hoppe's effective ones, with their weighted bond lengths. The dopants' and vacancies' sites aren't searched again in the reversed state, so it can differ in energy. Uniform reversal is a climbing elastic band on which the rows of anions along c are held in step, as is the ions' net shift along a and b. The atoms are otherwise free. A barrier is its top over the starting state. That top wasn't tested for a second unstable direction, so a lower way may lie beside it. The polarisation is half the charge that a reversal moves along c, by Berry phases. Those phases, and the images' and the reversed state's energies, are at (¼, ¼, ¼). The steepest slope is the field along c at which the band's own path would run downhill throughout. Nothing is relaxed in a field, so it only estimates the intrinsic coercive field. Real films switch by nuclei and moving walls, at lower fields. The free path holds no atoms, and its barrier depends on the cell's size. It was searched with PET-MAD, on which its way between the saddles rests. The other methods have only the saddle that is highest in the main one.", "known_errors": ["The checks against measurements give mean differences, for r²SCAN+rVV10 unless another method is named. Our marks were set beforehand. A value's is in brackets, and changes between compositions or stresses have to be within 50% of their size, with 80% going the right way.", "The polarisation by the tetragonal route, against spontaneous ones inferred from Y-doped HfO2 films: 12% off on 3 values (mark 20%). This met our marks.", "That polarisation, against √3 times the remanent one of (111) HfO2 films with Ce, Y or Zr: 2.1 times as large on 5 values (mark 20%); the changes are 46% off; 2 of 2 go the right way. This missed our marks. A remanent value counts only the part of a film that is polar and switches.", "The steepest slope of a uniform reversal's energy against its polarisation, on the route where it's least, against the coercive fields along c of (111) HfO2 films with Ce, Y or Zr: 7.7 times as large on 5 values (mark 50%). This missed our marks. Films switch by nuclei and moving walls.", "Barriers have no measured values. Other dopants weren't checked, nor the effects of vacancies or strain.", "VASP's r²SCAN+rVV10 differs by 4% on 22 barriers (of 74 meV per formula unit on average).", "In undoped crystals, on 24 barriers (of 106 meV per formula unit on average), the differences from the RPA are 5% for r²SCAN+rVV10, 7% for r²SCAN, 5% for PBEsol, 9% for LDA and 12% for HSE06.", "The free path is searched twice, the second time harder, and the lower sound one is kept. ", "Our DFT code warns that the Berry phases' mesh is coarse, but 2×2×4 k-points changed 15 polarisations by 0.3% at most.", "Another quasi-random arrangement of the dopants changed 48 uniform barriers by 11% on average, and 37 meV per formula unit at most."], "starting_state": {"r²SCAN+rVV10": {"a_b_c_A": [5.256, 5.033, 5.07], "volume_per_cation_site_A3": 33.53, "by_element": {"Nb": {"coordination": 6.4, "bond_A": 2.041, "bader_charge_e": 2.87}, "Hf": {"coordination": 6.7, "bond_A": 2.129, "bader_charge_e": 2.73}, "Zr": {"coordination": 6.6, "bond_A": 2.14, "bader_charge_e": 2.69}, "Ca": {"coordination": 6.7, "bond_A": 2.29, "bader_charge_e": 1.58}, "O": {"coordination": 3.3, "bond_A": 2.123, "bader_charge_e": -1.33}}, "mean_anion_shifts_from_fluorite_A": {"tetragonal_along_a": 0.356, "polar_along_c": 0.284, "antipolar_along_c": 0.284}}, "gap_eV": {"r²SCAN+rVV10": 3.36, "HSE06": 4.41}}, "uniform_reversal": {"by the tetragonal structure": {"motion": "The threefold oxygens go back through their fluorite sites, and the same layers end polar.", "barrier_meV_per_formula_unit": {"r²SCAN+rVV10": 46.5, "r²SCAN": 43.8, "PBEsol": 45.7, "LDA": 44.4, "HSE06": 43.2}, "polarisation_uC_per_cm2": {"r²SCAN+rVV10": 53.6, "r²SCAN": 50.8, "PBEsol": 54.0, "LDA": 56.7}, "steepest_slope_as_a_field_there_and_back_MV_per_cm": {"r²SCAN+rVV10": [10.0, 13.4], "r²SCAN": [9.6, 12.1], "PBEsol": [10.1, 13.5], "LDA": [9.8, 14.0]}, "reversed_state's_energy_meV_per_formula_unit": {"r²SCAN+rVV10": -17.1, "r²SCAN": -17.1, "PBEsol": -15.5, "LDA": -15.4}, "r²SCAN+rVV10": {"tetragonal_minimum": "none, so the band may pass by other structures", "anions'_mean_travel_against_the_cations_A": 0.572, "effective_charge_of_an_anion_over_that_travel_e": -1.96, "images": {"charge_switched_uC_per_cm2": [0.0, 7.1, 14.2, 22.3, 33.5, 41.3, 53.3, 67.9, 76.3, 84.5, 92.1, 99.4, 107.2], "energy_meV_per_formula_unit": [0.0, 6.0, 19.6, 35.1, 43.3, 41.8, 42.6, 46.5, 42.9, 29.0, 8.4, -9.6, -17.1], "largest_force_left_eV_per_A": 0.03}}, "top": {"r²SCAN+rVV10": {"a_b_c_A": [5.24, 5.067, 5.068], "volume_per_cation_site_A3": 33.64, "by_element": {"Nb": {"coordination": 5.3, "bond_A": 1.993, "bader_charge_e": 2.87}, "Hf": {"coordination": 6.2, "bond_A": 2.119, "bader_charge_e": 2.73}, "Zr": {"coordination": 6.3, "bond_A": 2.133, "bader_charge_e": 2.69}, "Ca": {"coordination": 7.4, "bond_A": 2.329, "bader_charge_e": 1.59}, "O": {"coordination": 3.0, "bond_A": 2.111, "bader_charge_e": -1.33}}, "mean_anion_shifts_from_fluorite_A": {"tetragonal_along_a": 0.304, "polar_along_c": -0.07, "antipolar_along_c": -0.064}}, "gap_eV": {"r²SCAN+rVV10": 3.48, "HSE06": 4.59}}}, "with the layers changing roles": {"motion": "The spacer layers turn polar as the polar ones turn into spacers. Halfway is the Pbcn structure, or the tetragonal one where the antipolar shift vanishes.", "barrier_meV_per_formula_unit": {"r²SCAN+rVV10": 50.7, "HSE06": 46.1}, "polarisation_uC_per_cm2": {"r²SCAN+rVV10": 54.2, "r²SCAN": 51.5, "PBEsol": 54.4, "LDA": 57.0}, "steepest_slope_as_a_field_there_and_back_MV_per_cm": {"r²SCAN+rVV10": [9.9, 9.9], "r²SCAN": [9.5, 9.1], "PBEsol": [10.2, 9.8], "LDA": [10.0, 11.0]}, "reversed_state's_energy_meV_per_formula_unit": {"r²SCAN+rVV10": 5.2, "r²SCAN": 5.2, "PBEsol": 4.7, "LDA": 4.8}, "antipolar_shift_near_halfway_A": {"r²SCAN+rVV10": 0.04, "r²SCAN": 0.04, "PBEsol": 0.04, "LDA": 0.03}, "r²SCAN+rVV10": {"anions'_mean_travel_against_the_cations_A": 0.573, "effective_charge_of_an_anion_over_that_travel_e": -1.98, "images": {"charge_switched_uC_per_cm2": [0.0, 5.8, 10.9, 16.5, 23.3, 33.5, 42.4, 59.4, 72.0, 79.9, 89.4, 97.5, 102.1, 106.0, 107.9, 107.3, 108.2, 109.5, 108.3], "energy_meV_per_formula_unit": [0.0, 4.6, 13.7, 25.2, 43.8, 42.5, 47.0, 50.7, 47.7, 34.6, 18.2, 9.9, 5.9, 5.2, 5.4, 5.2, 5.4, 5.2], "largest_force_left_eV_per_A": 0.06}}, "top": {"r²SCAN+rVV10": {"a_b_c_A": [5.245, 5.066, 5.074], "volume_per_cation_site_A3": 33.7, "by_element": {"Nb": {"coordination": 5.6, "bond_A": 2.009, "bader_charge_e": 2.88}, "Hf": {"coordination": 6.2, "bond_A": 2.119, "bader_charge_e": 2.73}, "Zr": {"coordination": 6.2, "bond_A": 2.128, "bader_charge_e": 2.69}, "Ca": {"coordination": 7.2, "bond_A": 2.324, "bader_charge_e": 1.59}, "O": {"coordination": 3.0, "bond_A": 2.112, "bader_charge_e": -1.33}}, "mean_anion_shifts_from_fluorite_A": {"tetragonal_along_a": 0.311, "polar_along_c": -0.089, "antipolar_along_c": 0.085}}, "gap_eV": {"r²SCAN+rVV10": 3.46, "HSE06": 4.56}}}, "across the cation planes": {"motion": "The threefold oxygens go on through a plane of cations, by the Pbcm structure. That moves charge the opposite way to the other two routes.", "barrier_meV_per_formula_unit": {"r²SCAN+rVV10": 136.4, "r²SCAN": 147.0, "PBEsol": 135.4, "LDA": 133.5, "HSE06": 163.0}, "polarisation_uC_per_cm2": {"r²SCAN+rVV10": 67.4, "r²SCAN": 69.4, "PBEsol": 67.4, "LDA": 66.8}, "steepest_slope_as_a_field_there_and_back_MV_per_cm": {"r²SCAN+rVV10": [16.0, 18.5], "r²SCAN": [16.7, 19.8], "PBEsol": [17.1, 20.9], "LDA": [17.5, 20.7]}, "reversed_state's_energy_meV_per_formula_unit": {"r²SCAN+rVV10": 3.2, "r²SCAN": 3.2, "PBEsol": 3.0, "LDA": 3.1}, "r²SCAN+rVV10": {"anions'_mean_travel_against_the_cations_A": 0.696, "effective_charge_of_an_anion_over_that_travel_e": -2.03, "images": {"charge_switched_uC_per_cm2": [0.0, 8.5, 19.7, 33.7, 50.2, 67.8, 87.1, 102.9, 116.3, 126.8, 134.8], "energy_meV_per_formula_unit": [0.0, 8.6, 39.4, 84.8, 122.4, 136.3, 125.2, 91.9, 41.1, 11.6, 3.2], "largest_force_left_eV_per_A": 0.05}}, "top": {"r²SCAN+rVV10": {"a_b_c_A": [5.285, 4.951, 5.026], "volume_per_cation_site_A3": 32.88, "by_element": {"Nb": {"coordination": 5.8, "bond_A": 2.01, "bader_charge_e": 2.85}, "Hf": {"coordination": 6.3, "bond_A": 2.12, "bader_charge_e": 2.72}, "Zr": {"coordination": 6.2, "bond_A": 2.13, "bader_charge_e": 2.67}, "Ca": {"coordination": 6.4, "bond_A": 2.314, "bader_charge_e": 1.58}, "O": {"coordination": 3.0, "bond_A": 2.101, "bader_charge_e": -1.32}}, "mean_anion_shifts_from_fluorite_A": {"tetragonal_along_a": 0.366, "polar_along_c": 0.634, "antipolar_along_c": 0.636}}, "gap_eV": {"r²SCAN+rVV10": 3.21, "HSE06": 4.24}}}}, "easiest_uniform_route": {"r²SCAN+rVV10": "by the tetragonal structure", "r²SCAN": "by the tetragonal structure", "PBEsol": "by the tetragonal structure", "LDA": "by the tetragonal structure", "HSE06": "by the tetragonal structure"}, "lowest_free_path_found": {"search": "PET-MAD relaxed 14 paths, towards 3 reversed states. The one that was kept, by its r²SCAN+rVV10 top, began as the route by the tetragonal structure, taken as a moving front. It has 1 high summit in PET-MAD, of which r²SCAN+rVV10 refined 1.", "barrier_meV_per_formula_unit": {"r²SCAN+rVV10": 35.5, "r²SCAN": 33.0, "PBEsol": 34.2, "LDA": 30.5, "HSE06": 31.1}, "r²SCAN+rVV10": {"barrier_eV_per_cell": 1.14, "barrier_over_the_lowest_uniform_one": 0.76, "rows_of_oxygen_at_the_top": {"under a fifth of the way": 0, "on their way": 8, "over four fifths of the way": 0}}, "top": {"r²SCAN+rVV10": {"a_b_c_A": [5.223, 5.065, 5.079], "volume_per_cation_site_A3": 33.59, "by_element": {"Nb": {"coordination": 5.5, "bond_A": 1.991, "bader_charge_e": 2.87}, "Hf": {"coordination": 6.4, "bond_A": 2.128, "bader_charge_e": 2.74}, "Zr": {"coordination": 6.4, "bond_A": 2.137, "bader_charge_e": 2.69}, "Ca": {"coordination": 7.5, "bond_A": 2.338, "bader_charge_e": 1.59}, "O": {"coordination": 3.1, "bond_A": 2.116, "bader_charge_e": -1.33}}, "mean_anion_shifts_from_fluorite_A": {"tetragonal_along_a": 0.297, "polar_along_c": 0.09, "antipolar_along_c": 0.032}}, "gap_eV": {"r²SCAN+rVV10": 3.53, "HSE06": 4.63}}}, "changes": {"from": "Hf0.5Zr0.5O2, stress-free", "the barrier to uniform reversal by the tetragonal structure, in meV per formula unit": {"r²SCAN+rVV10": -15.7, "r²SCAN": -17.3, "PBEsol": -13.5, "LDA": -12.5, "HSE06": -16.2, "methods_agree_on_the_sign": "yes"}, "the barrier to uniform reversal with the layers changing roles, in meV per formula unit": "Not compared, as the two cases' bands pass by different structures halfway.", "the barrier to uniform reversal across the cation planes, in meV per formula unit": {"r²SCAN+rVV10": -11.8, "r²SCAN": -14.8, "PBEsol": -17.0, "LDA": -14.8, "HSE06": -18.5, "methods_agree_on_the_sign": "yes"}, "the barrier on the lowest free path found, in meV per formula unit": {"r²SCAN+rVV10": -21.3, "r²SCAN": -28.4, "PBEsol": -22.1, "LDA": -25.4, "methods_agree_on_the_sign": "yes", "note": "The two paths lead to different reversed states, by different routes, which the methods can rank differently."}, "the polarisation that reverses by the tetragonal structure, in μC/cm²": {"r²SCAN+rVV10": -0.2, "r²SCAN": -1.2, "PBEsol": -0.5, "LDA": 0.0, "methods_agree_on_the_sign": "too close to tell"}, "the polarisation that reverses across the cation planes, in μC/cm²": {"r²SCAN+rVV10": 0.1, "r²SCAN": 0.9, "PBEsol": 0.4, "LDA": 0.1, "methods_agree_on_the_sign": "too close to tell"}}, "r²SCAN+rVV10_structure_at_the_top_by_the_tetragonal_structure": {"cell_A": [[10.481, 0.0, 0.0], [0.0, 10.133, 0.0], [0.0, 0.0, 10.136]], "fractional_positions": {"Nb": "0.9908 0.0105 0.0299; 0.4935 0.4968 0.5169; 0.5092 0.7422 0.7733; 0.7492 0.4940 0.2712", "Hf": "0.9914 0.0032 0.5217; 0.0053 0.2499 0.7783; 0.9958 0.4968 0.5199; 0.0007 0.7514 0.2716; 0.2410 0.2499 0.5213; 0.2375 0.7523 0.5146; 0.5026 0.2436 0.7690; 0.4925 0.4935 0.0235; 0.4954 0.7447 0.2771; 0.7574 0.0075 0.7795; 0.7403 0.2531 0.0249; 0.7456 0.2432 0.5244; 0.7423 0.7497 0.0310", "Zr": "0.0091 0.2555 0.2749; 0.9960 0.5098 0.0304; 0.0117 0.7475 0.7758; 0.2528 0.0070 0.2714; 0.2520 0.9961 0.7646; 0.2529 0.2458 0.0252; 0.2527 0.4936 0.7711; 0.2526 0.7397 0.0209; 0.4950 0.0020 0.0267; 0.4936 0.0013 0.5175; 0.7460 0.0024 0.2792; 0.7623 0.5051 0.7752; 0.7478 0.7499 0.5254", "Ca": "0.2512 0.5038 0.2699; 0.5013 0.2498 0.2691", "O": "0.1420 0.1289 0.1480; 0.0988 0.1181 0.3969; 0.1465 0.1276 0.6514; 0.0919 0.1072 0.9016; 0.0957 0.3721 0.1307; 0.1396 0.3648 0.3971; 0.0897 0.3757 0.6434; 0.1619 0.3484 0.8765; 0.1321 0.6426 0.1426; 0.0872 0.6321 0.4042; 0.1585 0.6283 0.6489; 0.1033 0.6074 0.8919; 0.0802 0.8894 0.1374; 0.1474 0.8710 0.3835; 0.0906 0.8773 0.6396; 0.1677 0.8554 0.8817; 0.3866 0.1164 0.1421; 0.3459 0.1289 0.4038; 0.3990 0.1216 0.6483; 0.3498 0.1209 0.8928; 0.3569 0.3777 0.1210; 0.4043 0.3930 0.4027; 0.3407 0.3774 0.6350; 0.4105 0.3810 0.8771; 0.4032 0.6310 0.1400; 0.3580 0.6439 0.4092; 0.4192 0.6160 0.6559; 0.3541 0.6252 0.8917; 0.3367 0.8766 0.1354; 0.4015 0.8904 0.3793; 0.3413 0.8721 0.6351; 0.4218 0.8689 0.8805; 0.6499 0.1145 0.1390; 0.6127 0.1140 0.4054; 0.6501 0.1226 0.6530; 0.6000 0.1202 0.8960; 0.6126 0.3805 0.1316; 0.6645 0.3767 0.3878; 0.5840 0.3664 0.6236; 0.6583 0.3663 0.8778; 0.6519 0.6196 0.1547; 0.5917 0.6097 0.3964; 0.6570 0.6205 0.6473; 0.5994 0.6243 0.8941; 0.5892 0.8617 0.1360; 0.6476 0.8603 0.3878; 0.5842 0.8583 0.6405; 0.6666 0.8632 0.8820; 0.8983 0.1308 0.1437; 0.8539 0.1323 0.3960; 0.8981 0.1325 0.6475; 0.8504 0.1376 0.8992; 0.8457 0.3836 0.1445; 0.9007 0.3891 0.3812; 0.8400 0.3837 0.6342; 0.9093 0.3884 0.8895; 0.8899 0.6317 0.1510; 0.8342 0.6234 0.3909; 0.9062 0.6318 0.6448; 0.8535 0.6407 0.8991; 0.8388 0.8883 0.1325; 0.8970 0.8802 0.3892; 0.8382 0.8876 0.6378; 0.9204 0.8979 0.8890"}}, "run_times": ["tighter r²SCAN+rVV10 relaxations of the phases in our DFT code, 13 runs (96 atoms): 57 to 204 s each on 8 vCPUs (AMD EPYC, Intel Xeon).", "one route's r²SCAN+rVV10 relaxations and elastic bands in our DFT code, with starts and steps from PET-MAD, 3 runs (96 atoms): 1,655 to 2,982 s each on 8 vCPUs (AMD EPYC, Intel Xeon).", "a search for paths with PET-MAD, and its r²SCAN+rVV10 saddles in our DFT code, 2 runs (96 atoms): 1,050 to 3,306 s each on 16 vCPUs (AMD EPYC, Intel Xeon).", "r²SCAN+rVV10 single points in our DFT code, with a search for lower electronic states and Bader charges (96 atoms): 1,935 s on 8 vCPUs (Intel Xeon).", "the phases, bands and saddle relaxed again in r²SCAN, in our DFT code, with steps from PET-MAD (96 atoms): 1,958 s on 8 vCPUs (AMD EPYC).", "tighter r²SCAN relaxations of the phases in our DFT code (96 atoms): 360 s on 8 vCPUs (Intel Xeon).", "r²SCAN single points in our DFT code, with a search for lower electronic states (96 atoms): 2,634 s on 8 vCPUs (Intel Xeon).", "the phases, bands and saddle relaxed again in PBEsol, in our DFT code, with steps from PET-MAD (96 atoms): 1,377 s on 8 vCPUs (Intel Xeon).", "tighter PBEsol relaxations of the phases in our DFT code (96 atoms): 289 s on 8 vCPUs (Intel Xeon).", "PBEsol single points in our DFT code, with a search for lower electronic states (96 atoms): 143 s on 8 vCPUs (AMD EPYC 9755).", "the phases, bands and saddle relaxed again in LDA, in our DFT code, with steps from PET-MAD (96 atoms): 2,449 s on 8 vCPUs (Intel Xeon).", "tighter LDA relaxations of the phases in our DFT code (96 atoms): 165 s on 8 vCPUs (Intel Xeon).", "LDA single points in our DFT code, with a search for lower electronic states (96 atoms): 171 s on 8 vCPUs (AMD EPYC 9755).", "HSE06 single points in our DFT code, with a search for lower electronic states (96 atoms): 65 s on one H100.", "r²SCAN+rVV10 single points in our DFT code, with a search for lower electronic states and Berry phases (96 atoms): 4,167 s on 8 vCPUs (Intel Xeon).", "r²SCAN single points in our DFT code, with a search for lower electronic states and Berry phases (96 atoms): 2,358 s on 8 vCPUs (AMD EPYC).", "PBEsol single points in our DFT code, with a search for lower electronic states and Berry phases (96 atoms): 1,164 s on 8 vCPUs (Intel Xeon).", "LDA single points in our DFT code, with a search for lower electronic states and Berry phases (96 atoms): 499 s on 8 vCPUs (AMD EPYC).", "r²SCAN+rVV10 single points in our DFT code, with a search for lower electronic states, 2 runs (96 atoms): 458 to 485 s each on 8 vCPUs (Intel Xeon)."]}